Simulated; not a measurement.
{"step": "CH3Br* → CH3* + Br*", "face": "tetragonal MoSi₂(112)", "about": "Part of a network of reactions for the thermal atomic layer deposition of MoSi2 on itself. The slab was cut from the crystal at rev-vdW-DF2's lattice (a = 3.215, c = 7.867 Å), and is 8.3 Å thick, with its lowest 57% of atoms held and Si outermost. In rev-vdW-DF2 it had the lowest surface energy of 19 endings of 9 low-index faces that aren't polar, each in its smallest cell, at chemical potentials midway between those of the film's equilibria with its two neighbouring solids. In rev-vdW-DF2's tests of this slab with Cl, CO and an adatom, a finer k-mesh than the energies' moved an energy of adsorption by up to 0.02 eV (1.8%), a wider cell (where the site was the same) by 0.03 eV (2.3%), and more held layers by 0.09 eV (7.4%), where the percentages are of those energies' mean size. Its outer atoms shift off their symmetric places, in patterns that lie within 0.02 eV a cell of one another. The film is taken to be this form of the crystal, though it may grow in another, or be amorphous.", "method": "Plane-wave PAW DFT in our DFT code. rev-vdW-DF2 made the structures and vibrations, from starts that learned potentials proposed, and r²SCAN+rVV10, optB88-vdW and RPBE are single points on those structures. optB88-vdW is close kin to rev-vdW-DF2, so their agreement shows little, and RPBE has no dispersion, so it binds large fragments too weakly. A star marks what is adsorbed. Each fragment is alone in its cell on a clean face, where a film that grows is crowded and rough. Energies are electronic, with no zero-point energy unless they say so. The slab is Mo24Si60, with its lowest 48 atoms held, in a cell of 1.24 nm² by 25 Å, with a dipole correction. Its k-mesh is 2×2 shifted for structures and 3×3 for energies, which are extrapolated from a Gaussian smearing of 0.2 eV. Each energy had a search for lower electronic states. rev-vdW-DF2's also tested for a magnet, and the other methods have spin only where it found one. Wavenumbers are with the slab held still, so by the reduced mass the stretch of a bond to one of its atoms is too low, by up to about half where that atom is much the lighter. Reactants and products are each at their lowest found, and apart, from runs that aren't among those timed here. Free molecules and solids were relaxed in rev-vdW-DF2 too, in cells and meshes of their own, and each method has one cutoff for them and the slab. Atoms count as bonded within 1.22 times the sum of their covalent radii plus 0.1 Å, and hollows of different stacking aren't told apart.", "search": "The learned potential PET-MAD began 18 scans and 40 guesses with the bonds half made, and refined the lowest, which it also tried at 24 other places. Another learned potential climbed from 32 copies of the lowest tops. DFT tried 4 of the lowest paths, and a lower one may exist. Moves between sites and conformers are taken to be faster than the step. One calculator jumped between all these structures, which is the likely cause of any warning on its trajectory's energy.", "known_errors": ["Against 15 barriers of small molecules on Ru, Rh, Ir and NiAl, derived from measurements (three are those of functionals that match molecular beams, one of them RPBE), the mean absolute error was 0.41 eV (46% of the mean size) in rev-vdW-DF2, 0.50 (55%) in r²SCAN+rVV10, 0.35 (39%) in optB88-vdW and 0.16 (18%) in RPBE. On average rev-vdW-DF2 put the 7 from the gas 0.56 eV (77%) too low, the 5 splittings on the surface 0.29 eV (31%) too low and the 3 recombinations 0.28 eV (22%) too high. In rev-vdW-DF2, 29 differences between them of over 0.2 eV (0.87 on average) were 58% off, and 86% had the right sign. So rev-vdW-DF2 missed our pass mark (0.2 eV and 25%, with differences under 50% off and 85% right in sign). RPBE met it. Trends between faces are barely tested. No measured case had a halogen, a precursor or a large ligand, or was on Mo or a silicide.", "A random 162 steps were searched again on PET-MAD alone, about three times as hard and from another seed. In rev-vdW-DF2 its top was over 0.1 eV lower (about 14% of a typical barrier) in 24, and that much higher in 11. Only 10 of the lower ones were converged saddles that lead to the products, and those were at most 0.5 eV lower.", "As a test of the program alone, VASP made r²SCAN+rVV10 single points on the same structures for 1099 steps of smaller fragments without spin. Its barriers differed from our DFT code's by a mean 0.004 eV (0.6% of their mean size), and by at most 0.03."], "outcome": "The top is a saddle that was converged on DFT's forces, with a negative curvature along its mode. DFT relaxations from its two sides gave the structures before and after it. Those could stop at 0.05 eV/Å, so either may be a shelf and no true minimum.", "top_above_the_reactants_eV": {"rev-vdW-DF2": 0.52, "r²SCAN+rVV10": 0.62, "optB88-vdW": 0.5, "RPBE": 0.64, "range": "0.14 eV, 25% of their mean size (0.12 eV without RPBE)"}, "top_above_the_free_molecule_eV": {"rev-vdW-DF2": 0.09, "r²SCAN+rVV10": 0.14, "optB88-vdW": 0.03, "RPBE": 0.68, "range": "0.65 eV, 277% of their mean size (0.11 eV without RPBE)", "signs": "too near zero to tell"}, "reaction_energy_eV": {"rev-vdW-DF2": -2.27, "r²SCAN+rVV10": -2.5, "optB88-vdW": -2.3, "RPBE": -2.28, "range": "0.23 eV, 10% of their mean size (0.23 eV without RPBE)", "signs": "agree"}, "rates": {"about": "By transition-state theory, at kT/h over the highest in free energy of the top and the two sides, with no tunnelling, diffusion or count of equivalent paths. Where two fragments meet, a constant is per site, and is to be multiplied by both coverages. The adsorbate's atoms vibrate harmonically on a rigid slab, with imaginary modes and those under 50 cm⁻¹ raised to that, which understates the entropy of what is loosely bound.", "°C": [200, 300, 400], "forward": {"rev-vdW-DF2_zero_point_change_to_the_top_eV": -0.05, "rev-vdW-DF2_prefactor_over_the_top_at_300_°C_per_s": "5.0e+11", "log10_rate_constant_per_s": {"rev-vdW-DF2": [6.7, 7.6, 8.3], "r²SCAN+rVV10": [5.6, 6.7, 7.5], "optB88-vdW": [6.9, 7.8, 8.4], "RPBE": [5.4, 6.5, 7.3], "range": [1.5, 1.3, 1.1], "range_without_RPBE": [1.3, 1.1, 0.9]}}, "backward": {"rev-vdW-DF2_zero_point_change_to_the_top_eV": -0.02, "rev-vdW-DF2_prefactor_over_the_top_at_300_°C_per_s": "6.3e+12", "log10_rate_constant_per_s": {"rev-vdW-DF2": [-16.7, -11.5, -7.9], "r²SCAN+rVV10": [-20.2, -14.4, -10.3], "optB88-vdW": [-16.9, -11.6, -8.0], "RPBE": [-18.2, -12.7, -8.9], "range": [3.5, 2.9, 2.4], "range_without_RPBE": [3.5, 2.9, 2.4]}}, "from_the_gas": {"about": "Of an ideal gas that is trapped at every collision, and then either leaves or takes this step, on 15 sites a nm².", "collisions_per_site_and_s_at_10_Pa": [8300.0, 7500.0, 6900.0], "log10_chance_per_collision": {"rev-vdW-DF2": [-3.9, -3.6, -3.3], "r²SCAN+rVV10": [-4.5, -4.0, -3.7], "optB88-vdW": [-3.3, -3.1, -2.9], "RPBE": [-10.1, -8.7, -7.7], "range": [6.8, 5.6, 4.8], "range_without_RPBE": [1.2, 0.9, 0.8]}}}, "in_rev-vdW-DF2": {"apart": {"CH3Br*": "Br to 1 Si", "Br*": "Br to 1 Si", "CH3*": "C to 1 Si"}, "along_the_path": {"before": {"eV_against_the_top_on_the_structures_mesh": -0.47, "parting_C1–Br5_Å": 1.97, "bonded": "Br to 1 Si"}, "top": {"eV_against_the_top_on_the_structures_mesh": 0.0, "parting_C1–Br5_Å": 2.39, "bonded": "Br to 1 Si"}, "after": {"eV_against_the_top_on_the_structures_mesh": -2.7, "parting_C1–Br5_Å": 4.45, "bonded": "C to 1 Si; Br to 1 Si"}}, "at_the_top": {"bonds_to_the_slab_Å": {"Br5–Si(s)": [2.48]}, "own_bonds_Å": {"C1–H2": 1.08, "C1–H3": 1.09, "C1–H4": 1.08, "C1–Br5": 2.39}, "bader_charge_e": -0.23, "bader_charges_e": {"C1": -0.09, "H2": 0.08, "H3": 0.07, "H4": 0.07, "Br5": -0.36}, "work_function_eV": {"clean": 4.58, "with_it": 4.37}, "largest_move_of_a_slab_atom_Å": 0.12, "wavenumbers_cm-1": "332i 41 63 114 118 159 219 678 807 899 1335 1363 3007 3180 3228", "structure_Å": "C1 0.00 0.00 2.38; H2 -0.66 0.66 1.83; H3 -0.27 -0.27 3.40; H4 0.68 -0.66 1.84; Br5 1.67 1.71 2.51; Si(s) 1.91 1.83 0.05"}}, "notes": ["No barrier was sought between the gas and its adsorbed state."], "run_times": ["a search for a fragment's poses with the learned potential PET-MAD (89 atoms): 208 s on 16 vCPUs (AMD EPYC).", "a search for a step's saddles with the learned potential PET-MAD (89 atoms): 682 s on 16 vCPUs (AMD EPYC).", "rev-vdW-DF2 search for a saddle and its ends in our DFT code, with the learned potential PET-MAD choosing the steps, 2 runs (89 atoms): 469 to 977 s each on 16 vCPUs (AMD EPYC).", "rev-vdW-DF2 relaxation of a slab in our DFT code (84 atoms): 23 s on 16 vCPUs (AMD EPYC).", "rev-vdW-DF2 single point on a slab in our DFT code, with a search for lower electronic states, 3 runs (84 to 89 atoms): 16 to 312 s each on 16 vCPUs (AMD EPYC).", "r²SCAN+rVV10 single point on a slab in our DFT code, with a search for lower electronic states, 2 runs (84 to 89 atoms): 92 to 150 s each on 16 vCPUs (AMD EPYC).", "optB88-vdW single point on a slab in our DFT code, with a search for lower electronic states, 2 runs (84 to 89 atoms): 29 to 60 s each on 16 vCPUs (AMD EPYC).", "RPBE single point on a slab in our DFT code, with a search for lower electronic states, 2 runs (84 to 89 atoms): 41 to 51 s each on 16 vCPUs (AMD EPYC).", "searches for saddles and their ends with a learned potential, and not DFT (89 atoms): 9 s on one shared H100.", "rev-vdW-DF2 force constants of an adsorbate by finite differences in our DFT code (89 atoms): 296 s on 16 vCPUs (AMD EPYC)."]}